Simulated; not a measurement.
{"material": "amorphous Ge₄₇Te₂₇Se₂₆", "nominal_atomic_percent": {"Ge": 47.0, "Se": 26.0, "Te": 27.0}, "how_its_cells_were_made": "A learned potential (a NEP) cooled 6 melts of about 100 atoms (starting temperature 1200 K) at 0.7 to 2.1 K/ps, under 0.3 GPa, and another, PET-MAD, annealed them. VASP, in r²SCAN+rVV10 without spin, then relaxed each glass's atoms and volume at 0 K. The melts were cooled under a load, which was chosen to bring six trial glasses near their measured densities. So fast a quench leaves more disorder than a real glass has, and the composition may really crystallise or unmix.", "cell": "Number 4 of 6. One cell's values scatter about the glass's.", "atoms_in_the_cell": {"Ge": 47, "Se": 26, "Te": 27}, "structure": {"method": "A learned potential's quench, last relaxed in r²SCAN+rVV10 by our DFT code.", "cubic_cell_side_angstrom": 14.178, "positions_angstrom": {"Ge": [[12.58, 12.8, 0.01], [4.69, 10.5, 7.29], [11.54, 11.17, 4.52], [11.54, 0.43, 9.77], [11.04, 11.21, 13.11], [1.02, 5.32, 6.45], [11.53, 7.8, 0.97], [1.68, 13.82, 0.46], [6.43, 11.58, 3.47], [6.78, 1.63, 2.67], [7.97, 11.23, 5.49], [5.35, 2.08, 11.04], [3.23, 10.59, 11.08], [3.1, 7.68, 9.2], [11.36, 9.12, 5.89], [10.11, 5.71, 12.61], [13.96, 13.24, 2.08], [2.48, 1.37, 7.98], [9.91, 6.05, 9.89], [0.92, 7.35, 7.85], [4.07, 14.13, 13.68], [5.68, 6.83, 3.52], [2.52, 5.41, 4.47], [8.87, 5.57, 3.54], [4.41, 14.01, 5.06], [1.07, 2.29, 4.36], [6.74, 4.66, 7.75], [14.17, 7.4, 4.23], [13.39, 2.02, 7.46], [8.03, 5.45, 1.11], [5.62, 10.28, 0.22], [13.87, 0.79, 11.84], [4.09, 3.09, 2.46], [10.91, 11.48, 10.64], [12.37, 2.54, 0.75], [9.97, 2.45, 4.25], [9.84, 3.04, 7.53], [3.94, 13.01, 11.44], [2.7, 7.43, 13.32], [1.99, 3.8, 8.13], [2.22, 8.36, 1.46], [7.73, 14.02, 13.46], [7.71, 8.35, 7.77], [8.86, 12.12, 2.21], [0.22, 5.75, 11.61], [7.83, 3.0, 10.89], [11.93, 9.11, 8.34]], "Se": [[0.74, 0.24, 6.83], [9.52, 13.28, 9.97], [14.11, 8.66, 2.05], [12.0, 9.08, 13.07], [10.89, 4.29, 2.87], [11.74, 7.2, 4.6], [4.41, 4.03, 4.78], [8.72, 11.54, 13.85], [7.59, 2.3, 8.21], [3.07, 0.68, 3.27], [9.92, 12.68, 5.42], [8.87, 8.96, 5.56], [8.97, 7.37, 14.08], [4.8, 2.22, 13.45], [10.87, 10.69, 2.3], [5.87, 13.36, 0.88], [3.25, 7.66, 3.69], [11.35, 0.76, 7.33], [7.69, 3.47, 4.33], [11.58, 0.63, 13.32], [6.73, 0.13, 4.67], [12.93, 7.03, 8.95], [5.47, 9.62, 10.88], [0.45, 12.59, 12.8], [4.62, 0.81, 7.21], [2.83, 11.04, 8.66]], "Te": [[9.16, 5.94, 7.07], [5.36, 5.64, 1.06], [0.83, 2.11, 14.02], [5.29, 7.92, 12.92], [2.39, 4.94, 12.98], [13.12, 11.31, 9.18], [1.41, 4.3, 2.41], [13.09, 3.96, 5.68], [10.59, 3.15, 10.28], [14.05, 11.89, 4.33], [9.76, 9.19, 9.86], [9.32, 0.7, 1.96], [3.13, 10.77, 1.2], [7.01, 11.5, 7.96], [5.0, 7.93, 6.79], [8.83, 3.5, 13.61], [6.77, 9.06, 2.37], [3.87, 11.4, 4.93], [12.98, 1.18, 3.16], [12.62, 5.59, 13.72], [2.48, 0.91, 10.6], [3.79, 5.0, 9.45], [13.98, 3.49, 9.65], [0.61, 9.27, 6.12], [1.09, 8.32, 11.46], [7.25, 5.61, 10.4], [6.39, 13.74, 10.9]]}}, "density": {"method": "The volume that VASP's r²SCAN+rVV10 gave after the learned potential's quench.", "known_error": "It was about 4% under the measured density in 32 chalcogenide glasses and films.", "g_per_cm3": 5.19}, "thermal_conductivity": {"method": "Calculated by the harmonic theory of Allen and Feldman, in r²SCAN+rVV10 without spin, by our plane-wave PAW DFT code. That relaxed the cell's atoms again at its volume, to 0.003 eV/Å, and found its force constants by perturbation theory, at 300 eV and Γ. They were interpolated to 4×4×4 wavevectors. The long-ranged forces of the Born charges are left out in this cell, and the levels there are smeared by 0.05 eV. A mode's diffusivity sums its couplings to the others by the heat flux, and we gave that sum's delta function a Gaussian's standard deviation of 0.35 meV, which is four spacings of the lower half of the modes. The modes have Bose–Einstein statistics, and the structure is frozen at every temperature. Anharmonicity, the long free paths of sound waves, any electrons' heat and a film's interfaces are left out.", "known_error": "It usually reads low, and it failed its check on changes. For about 35 chalcogenide glasses and films at room temperature, it gave a median of about 0.75 of the measured value, and 0.6 to 1.15 for eight in ten. Most bulk selenides read about 0.7, as did Ge₂Sb₂Te₅, the best-measured film, while one laboratory's films and two Te-rich glasses mostly read high. It followed the changes among bulk Ge–Ga–Se glasses, but among like tellurides it did worse than assuming none. Other temperatures are unchecked, and many such glasses soften or crystallise below 600 K.", "at_300_k_w_per_m_k": 0.189, "along_x_y_and_z_at_300_k_w_per_m_k": [0.197, 0.185, 0.186], "by_temperature_w_per_m_k": {"100 K": 0.174, "150 K": 0.183, "200 K": 0.186, "250 K": 0.188, "300 K": 0.189, "400 K": 0.19, "500 K": 0.191, "600 K": 0.191}, "notes_on_the_results": {"cautions": ["Its response to a field was very uneven, or off by over 10% by the program's estimate, so it was run again without the field."]}}, "notes_on_the_results": {"remarks": ["1 of the 6 melts showed Bragg peaks at first, and ended amorphous only when cooled again, faster."]}, "run_times": ["r²SCAN+rVV10 relaxation, perturbation theory with a field and Allen–Feldman sums in our DFT code (100 atoms): 962 s on 16 vCPUs (AMD EPYC).", "r²SCAN+rVV10 relaxation, perturbation theory and Allen–Feldman sums in our DFT code (100 atoms): 828 s on 16 vCPUs (AMD EPYC)."]}